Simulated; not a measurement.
{"material": "amorphous SiO₂/largely crystalline HfO₂ with an oxide layer of 50% Mo and 50% Tm", "family": "dipole layers between amorphous silica and largely crystalline hafnia", "design": {"dopant": "Mo", "codopant": "Tm", "share": 50}, "added_cations_1e14_per_cm2": {"Mo": 3.63, "Tm": 3.63}, "method": "Learned potentials made this structure. NEP89 quenched the two films, and PET-MAD relaxed them, and then, with every mass set to 25 u, melted the middle of the stack at 5000 K, held it at 3200 K for 4.5 ps, cooled it to 1400 K in 9 ps and then to 100 K, and relaxed it. r²SCAN in our DFT code at 500 eV (PAW, Γ point, dipole correction) then relaxed it for up to 12 steps, towards 0.12 eV/Å. Atoms tagged 0 stayed where the potentials put them, and those tagged 2 moved as one body. The undoped stacks' and crystalline oxides' values were calculated beforehand in our DFT code, with the same PAW files. A threshold shift is the vacuum step of a blank, which is the same stack with a layer of HfO₂, less this stack's. The learned potential is poor for open 4f shells, so it melted Lu in place of Tm, and only the DFT relaxation tells the two apart. There Tm is trivalent, with its 4f electrons held in the core, so their levels are left out of the gap.", "check_against_measurements": "This method missed its check: for six elements, differences between mean shifts were 0.32 V off, where 0.25 was allowed and predicting no change gives 0.44. That supports a large change's direction, and not its size. The other quantities are unchecked. No measured shift was compared for Mo. No measured shift was compared for Tm.", "limits": "There is no silicon channel, gate metal or fixed charge, and the layer was put at the interface by hand. The potentials have no explicit long-range electrostatics. PET-MAD's energies favour large dipoles more than r²SCAN's do, so it probably exaggerates differences between layers. The slab's free faces can set its gap. The melt's height is fixed by an assumed volume for each oxide, which the added thickness mostly repeats.", "note": "This is one small glass. Its step scatters from glass to glass by 0.6 to 1.2 V, depending on the layer, so only the mean of many is a prediction. A state's shares are as our DFT code divides it among the atoms, and another division would give other shares.", "caution": "Some of these results are doubtful; see the notes after them.", "zero_of_the_shifts": "The blank only adds HfO₂ to HfO₂, which should shift nothing, yet its vacuum step lies 0.26 ± 0.05 V from that of the stack with no layer, for an unknown cause. So the zero of these shifts is unsure by about that much, and those from the blank were mostly more negative than the measured ones. This layer's mean shift is negative from the blank and positive from the stack with no layer, so the calculation doesn't show which way it moves a threshold.", "threshold_shift_of_all_cells_V": {"mean": -0.023, "standard_error": 0.073, "cells": 126, "mean_from_the_stack_with_no_layer": 0.239}, "r2SCAN": {"vacuum_step_hafnia_less_silica_eV": -0.752, "slab_gap_eV": 1.047, "highest_filled_state_shares": {"Si": 0.0, "O": 0.94, "Hf": 0.06, "Tm": 0.0, "Mo": 0.0}, "lowest_empty_state_shares": {"Si": 0.02, "O": 0.37, "Hf": 0.0, "Tm": 0.0, "Mo": 0.6}, "threshold_shift_V": -0.408, "largest_force_left_eV_per_angstrom": 0.269, "dopants": {"Mo": {"effective_coordination_number": 4.21, "oxygen_bond_angstrom": 1.801, "share_of_its_oxygens_on_Si": 0.24, "share_of_its_oxygens_on_Hf": 0.24}, "Tm": {"effective_coordination_number": 5.62, "oxygen_bond_angstrom": 2.222, "share_of_its_oxygens_on_Si": 0.18, "share_of_its_oxygens_on_Hf": 0.55}}, "Si_O_Si_bridges": 42, "oxygens_on_one_Si": 12, "O_O_bonds": 0}, "structure_from_the_learned_potentials": {"cell_angstrom": [10.5, 10.5, 30.0], "elements": "Si Si O O Si O Si O Si Si O O O O O O Si O O Si O O Si O O O O O Si O O O O Si O O Si Si O O Si O Si Si O O Si Si O O O O O O Si O O O O O O O Si O O Si O Si Si O O Si O O O O O O Hf O Hf O O O Hf O O O O O O O Hf O O Hf O O O Hf O Hf Hf Hf Hf O Hf O Hf Hf O Hf O O O O O Hf O O Hf Hf O O Hf Hf O O O O O O O O O Hf Hf O O O Hf O Hf Hf O O O O O O Tm Mo O O Tm Mo O O O O Tm Mo O Mo Tm O O O O O", "tags": "01010000111000011101111001001111111001100001110001010110001110011110111022211112211121111122122211112122122121122121211221212111121112221121111211111111111111111111111111", "positions_angstrom": [[4.026, 0.804, 6.015], [7.832, 4.566, 11.006], [7.85, 9.579, 5.169], [5.699, 7.634, 9.463], [6.425, 9.243, 5.927], [7.815, 1.216, 8.383], [9.622, 6.257, 5.844], [5.628, 2.714, 8.663], [4.666, 7.755, 10.727], [2.564, 2.601, 10.676], [1.221, 5.522, 11.542], [0.784, 2.546, 5.324], [5.471, 4.987, 5.376], [0.204, 5.222, 5.144], [9.85, 6.064, 7.463], [3.817, 9.162, 10.798], [6.991, 2.157, 9.411], [1.865, 9.759, 9.184], [6.724, 6.075, 7.436], [6.509, 6.258, 9.062], [10.401, 4.355, 9.53], [3.423, 3.805, 10.037], [0.23, 4.32, 11.111], [9.876, 7.841, 5.498], [8.093, 5.905, 5.335], [1.507, 0.019, 11.653], [2.8, 4.302, 5.264], [1.184, 4.244, 7.337], [6.538, 8.293, 13.088], [6.873, 1.213, 10.769], [1.49, 6.334, 9.029], [2.158, 1.799, 9.353], [2.787, 7.577, 14.595], [4.626, 3.968, 8.959], [5.516, 5.112, 9.587], [3.598, 0.368, 7.549], [8.024, 10.09, 8.293], [1.931, 6.591, 10.572], [5.52, 7.572, 12.069], [4.524, 2.376, 5.859], [1.084, 0.961, 5.628], [5.212, 10.276, 5.543], [9.383, 9.387, 5.739], [7.869, 10.498, 11.221], [9.293, 4.448, 11.796], [3.528, 1.834, 11.719], [1.238, 4.073, 5.725], [2.177, 0.593, 8.338], [4.113, 4.438, 7.516], [6.767, 4.224, 12.142], [6.049, 7.687, 5.528], [3.535, 6.595, 10.664], [2.629, 0.649, 5.147], [8.217, 9.646, 9.859], [3.441, 1.434, 13.295], [6.734, 9.429, 7.529], [9.28, 9.691, 7.344], [1.032, 0.646, 7.215], [7.854, 3.43, 9.83], [1.141, 2.988, 11.406], [1.413, 8.035, 11.076], [10.432, 10.447, 5.046], [4.257, 4.004, 5.959], [3.604, 5.012, 15.587], [7.759, 5.982, 10.105], [2.2, 9.384, 10.704], [9.281, 0.553, 11.921], [0.467, 5.274, 8.357], [2.979, 6.498, 15.768], [7.144, 9.611, 12.34], [1.839, 1.559, 13.698], [6.55, 6.152, 5.842], [5.45, 9.89, 24.142], [7.915, 8.471, 22.799], [2.9, 10.014, 24.255], [9.615, 7.922, 18.184], [1.687, 6.526, 16.75], [0.117, 1.23, 22.227], [2.457, 3.1, 19.098], [10.423, 10.042, 24.298], [9.751, 1.467, 23.945], [1.326, 6.597, 20.454], [0.163, 8.354, 22.223], [9.748, 7.085, 15.262], [9.518, 4.805, 23.812], [5.8, 8.603, 14.467], [4.192, 7.198, 16.699], [7.885, 9.821, 16.351], [1.153, 3.037, 20.658], [0.158, 4.892, 22.179], [3.011, 6.671, 24.183], [7.939, 4.619, 22.628], [10.206, 4.781, 20.098], [0.515, 3.13, 24.092], [8.384, 6.497, 24.273], [6.671, 10.075, 22.572], [8.964, 5.043, 18.536], [7.823, 7.309, 13.384], [5.333, 5.058, 22.152], [2.489, 10.327, 18.506], [5.479, 1.415, 22.336], [5.389, 8.432, 20.009], [4.154, 8.354, 23.694], [1.844, 3.126, 22.566], [10.325, 1.23, 20.186], [2.667, 8.38, 22.279], [1.556, 10.077, 22.649], [7.53, 6.535, 16.615], [4.206, 1.167, 23.946], [10.488, 8.394, 20.012], [4.093, 6.827, 19.789], [9.576, 8.146, 23.85], [0.324, 6.557, 24.154], [5.384, 8.393, 22.067], [2.745, 4.919, 22.338], [9.191, 2.893, 19.945], [5.732, 1.858, 24.954], [5.16, 4.917, 20.106], [9.343, 10.055, 20.021], [8.602, 3.077, 24.654], [6.88, 6.446, 22.756], [7.951, 6.81, 18.831], [7.99, 0.987, 23.224], [3.867, 3.029, 20.516], [4.274, 5.054, 23.848], [3.992, 9.156, 15.151], [6.226, 5.652, 14.711], [6.405, 10.313, 20.595], [5.806, 3.633, 16.441], [3.431, 3.131, 24.017], [4.139, 10.021, 19.547], [1.604, 8.418, 18.599], [8.569, 4.61, 14.634], [5.503, 6.883, 24.13], [2.684, 1.262, 22.425], [1.638, 6.581, 22.585], [5.574, 5.642, 16.599], [6.586, 8.257, 18.53], [5.963, 4.41, 24.634], [6.317, 3.177, 20.026], [5.276, 1.445, 19.968], [0.118, 0.07, 16.553], [2.402, 6.408, 18.745], [6.792, 2.924, 23.714], [1.395, 10.128, 20.521], [1.206, 4.715, 18.745], [4.371, 2.464, 14.157], [6.373, 5.296, 18.475], [3.723, 4.681, 18.426], [7.196, 1.731, 15.15], [3.825, 2.911, 16.185], [8.211, 6.289, 14.906], [3.741, 1.721, 18.21], [5.094, 0.149, 16.191], [6.457, 3.604, 14.1], [0.331, 0.574, 13.011], [0.26, 9.672, 13.922], [6.68, 1.334, 18.183], [3.766, 10.404, 13.65], [6.642, 6.603, 20.626], [0.447, 8.358, 16.58], [0.063, 1.768, 16.145], [2.617, 9.711, 16.6], [6.795, 0.614, 16.464], [7.668, 3.385, 18.378], [9.993, 1.714, 14.413], [1.605, 2.676, 16.339], [1.162, 1.424, 18.637], [9.276, 6.728, 20.444], [9.239, 2.454, 17.044]]}, "structure_after_r2SCAN": {"cell_angstrom": [10.5, 10.5, 30.0], "elements": "Si Si O O Si O Si O Si Si O O O O O O Si O O Si O O Si O O O O O Si O O O O Si O O Si Si O O Si O Si Si O O Si Si O O O O O O Si O O O O O O O Si O O Si O Si Si O O Si O O O O O O Hf O Hf O O O Hf O O O O O O O Hf O O Hf O O O Hf O Hf Hf Hf Hf O Hf O Hf Hf O Hf O O O O O Hf O O Hf Hf O O Hf Hf O O O O O O O O O Hf Hf O O O Hf O Hf Hf O O O O O O Tm Mo O O Tm Mo O O O O Tm Mo O Mo Tm O O O O O", "tags": "01010000111000011101111001001111111001100001110001010110001110011110111022211112211121111122122211112122122121122121211221212111121112221121111211111111111111111111111111", "positions_angstrom": [[4.026, 0.804, 6.015], [7.848, 4.589, 10.951], [7.85, 9.579, 5.169], [5.664, 7.646, 9.392], [6.425, 9.243, 5.927], [7.815, 1.216, 8.383], [9.622, 6.257, 5.844], [5.628, 2.714, 8.663], [4.638, 7.802, 10.658], [2.552, 2.638, 10.632], [1.229, 5.528, 11.536], [0.784, 2.546, 5.324], [5.471, 4.987, 5.376], [0.204, 5.222, 5.144], [9.85, 6.064, 7.463], [3.788, 9.202, 10.74], [7.005, 2.177, 9.397], [1.816, 9.788, 9.201], [6.724, 6.075, 7.436], [6.499, 6.274, 9.049], [10.423, 4.343, 9.529], [3.392, 3.855, 10.0], [0.234, 4.33, 11.111], [9.876, 7.841, 5.498], [8.093, 5.905, 5.335], [1.512, 0.039, 11.697], [2.8, 4.302, 5.264], [1.184, 4.244, 7.337], [6.6, 8.313, 12.96], [6.899, 1.248, 10.762], [1.472, 6.345, 9.031], [2.144, 1.829, 9.319], [2.846, 7.898, 14.272], [4.631, 3.978, 8.957], [5.521, 5.121, 9.587], [3.598, 0.368, 7.549], [8.024, 10.09, 8.293], [1.92, 6.615, 10.569], [5.525, 7.661, 11.971], [4.524, 2.376, 5.859], [1.084, 0.961, 5.628], [5.212, 10.276, 5.543], [9.383, 9.387, 5.739], [7.928, 10.557, 11.196], [9.291, 4.465, 11.776], [3.539, 1.888, 11.647], [1.238, 4.073, 5.725], [2.177, 0.593, 8.338], [4.113, 4.438, 7.516], [6.766, 4.232, 12.056], [6.049, 7.687, 5.528], [3.522, 6.63, 10.64], [2.629, 0.649, 5.147], [8.256, 9.669, 9.855], [3.523, 1.519, 13.225], [6.734, 9.429, 7.529], [9.28, 9.691, 7.344], [1.032, 0.646, 7.215], [7.886, 3.454, 9.774], [1.136, 2.987, 11.411], [1.392, 8.054, 11.077], [10.432, 10.447, 5.046], [4.257, 4.004, 5.959], [3.44, 5.365, 15.347], [7.766, 6.009, 10.067], [2.172, 9.407, 10.714], [9.333, 0.679, 11.877], [0.467, 5.274, 8.357], [2.807, 6.858, 15.49], [7.248, 9.661, 12.325], [1.945, 1.546, 13.727], [6.55, 6.152, 5.842], [5.178, 10.393, 23.874], [7.644, 8.974, 22.531], [2.628, 10.517, 23.987], [9.377, 8.266, 18.0], [1.494, 7.017, 16.419], [-0.166, 1.734, 21.951], [2.223, 3.605, 18.83], [10.151, 10.545, 24.03], [9.48, 1.97, 23.677], [1.119, 7.152, 20.174], [-0.115, 8.851, 21.952], [9.592, 7.221, 15.1], [9.246, 5.308, 23.544], [5.946, 8.582, 14.382], [4.023, 7.53, 16.477], [8.41, 10.186, 16.29], [0.913, 3.524, 20.373], [-0.09, 5.376, 21.915], [2.739, 7.174, 23.914], [7.668, 5.122, 22.36], [9.965, 5.226, 19.846], [0.243, 3.633, 23.823], [8.112, 7.0, 24.005], [6.399, 10.578, 22.304], [8.727, 5.455, 18.289], [7.838, 7.242, 13.113], [5.071, 5.532, 21.882], [2.299, 10.778, 18.122], [5.207, 1.918, 22.068], [5.16, 8.912, 19.735], [3.883, 8.857, 23.425], [1.572, 3.629, 22.298], [10.1, 1.689, 19.899], [2.395, 8.884, 22.011], [1.284, 10.58, 22.38], [7.336, 6.853, 16.378], [3.934, 1.67, 23.678], [10.266, 8.867, 19.755], [3.868, 7.297, 19.487], [9.305, 8.649, 23.582], [0.052, 7.06, 23.886], [5.115, 8.884, 21.794], [2.473, 5.422, 22.07], [8.95, 3.342, 19.704], [5.46, 2.361, 24.686], [4.895, 5.37, 19.839], [9.116, 10.533, 19.669], [8.33, 3.58, 24.386], [6.609, 6.949, 22.487], [7.702, 7.213, 18.648], [7.718, 1.49, 22.956], [3.611, 3.534, 20.264], [4.002, 5.558, 23.579], [4.148, 9.316, 15.023], [6.138, 5.784, 14.485], [6.14, 10.784, 20.333], [5.682, 3.956, 16.313], [3.159, 3.634, 23.748], [3.876, 10.47, 19.276], [1.356, 8.918, 18.233], [8.459, 4.67, 14.682], [5.231, 7.386, 23.861], [2.413, 1.766, 22.156], [1.366, 7.084, 22.316], [5.411, 5.987, 16.344], [6.438, 8.749, 18.305], [5.691, 4.913, 24.365], [6.05, 3.614, 19.703], [5.016, 1.9, 19.732], [0.478, 0.444, 16.414], [2.174, 6.922, 18.444], [6.52, 3.427, 23.446], [1.131, 10.617, 20.257], [0.984, 5.233, 18.505], [4.361, 2.638, 14.069], [6.142, 5.734, 18.239], [3.499, 5.137, 18.143], [7.132, 1.869, 15.119], [3.68, 3.299, 15.994], [8.087, 6.379, 14.748], [3.567, 2.203, 17.974], [5.517, -0.099, 16.192], [6.429, 3.696, 14.036], [0.349, 0.7, 13.009], [0.152, 9.823, 13.958], [6.635, 1.641, 18.024], [4.077, 10.556, 13.496], [6.378, 7.078, 20.368], [-0.022, 8.759, 16.323], [0.084, 2.131, 16.088], [2.946, 10.236, 16.362], [7.024, 0.726, 16.464], [7.435, 3.775, 18.088], [10.069, 1.931, 14.317], [1.446, 3.282, 16.196], [0.94, 1.943, 18.322], [9.033, 7.163, 20.242], [9.126, 2.634, 16.905]]}, "notes_on_the_results": {"known_limit": "Where our DFT code holds a lanthanide's 4f shell in the core, it uses pslibrary's PAW files with an added f projector. That projector was set by agreement with VASP, so a repeat in VASP isn't wholly independent. "}, "run_times": ["melt and quench of 2 cells with the learned potential PET-MAD, 64 runs (170 atoms): 2,460 to 6,256 s each on 4 vCPUs (AMD EPYC, Intel Xeon).", "r²SCAN relaxation in our DFT code, 127 runs (170 atoms): 142 to 1,276 s each on 16 vCPUs (AMD EPYC, Intel Xeon).", "HSE06 single point in our DFT code, 4 runs (170 atoms): 620 to 1,234 s each on 16 vCPUs (AMD EPYC, Intel Xeon)."]}